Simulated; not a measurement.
{"formula": "Tl3Cu2MnBr9", "space_group": "P-3m1", "property": "band gap", "method": {"name": "HSE06, without phonons or spin–orbit coupling", "program": "dft", "known_error": "In our tests HSE06 left no gap in two magnets that are measured to have one of about 1 eV or more."}, "notes": ["The calculation keeps the crystal's symmetry, so it could miss a gap that needs orbitals or charges to order, or atoms to pair.", "The remaining notes are on the crystal's structure and ground state.", "r²SCAN binds monovalent Cu in halides too weakly against divalent Cu and the metal, by 0.3 to 0.5 eV for each Cu atom in our tests against measurement. So it makes the real CuCl, CuBr and CuI unstable, and halides with less Cu too stable.", "r²SCAN+U+rVV10 can choose the wrong magnetic order, or give one to a crystal that really has none."], "caution": "The crystal's structure or ground state is in some doubt; see the notes after the results.", "structure": {"cell": {"a": 7.238, "c": 8.886}, "sites": [["Tl", "1a", 0, 0, 0], ["Tl", "2d", "1/3", "2/3", 0.3255], ["Cu", "2d", "1/3", "2/3", 0.8393], ["Mn", "1b", 0, 0, 0.5], ["Br", "3e", 0.5, 0, 0], ["Br", "6i", 0.1685, 0.8315, 0.6694]], "relaxed_in": "r²SCAN+U+rVV10 (U = 1.7 eV on Mn)", "starting_structure": "a calculated one from the Alexandria database"}, "values": {"band_gap_eV": 0.0, "sizes_of_the_largest_moments_within_atomic_spheres_μB": {"Mn": 4.32, "Cu": 0.37, "Br": 0.13}}, "ground_state": {"method": "r²SCAN+U+rVV10", "program": "dft", "energy_above_hull_meV_per_atom": 39, "band_gap_eV": 0.0, "band_gap_with_spin_orbit_eV": 0.0, "magnetic_order": "antiferromagnetic"}, "notes_on_the_results": {"notes": ["The remaining notes are on the crystal's structure and ground state.", "In its magnetic order, a distortion shifts atoms by up to 0.04 Å, which is averaged out in the structure that is given.", "The ground state's Fermi level lies about 0.9 eV below a gap of about 1.5 eV, with 8 holes between them for every 60 atoms.", "The crystal comes out as a metal with its U, which suits insulators: a U favours moments, and an order of charges or orbitals that would open a gap can be missed."]}, "run_times": {"this_property": ["HSE06 single point with band energies, 2 runs (60 atoms, 9 k-points, bands at 3 k-points, spin-polarised): 3.6 to 5.4 min each on 32 vCPUs (Intel Xeon).", "PBEsol+U single point, 2 runs (60 atoms, 4 k-points, spin-polarised): 36 to 41 s each on 4 vCPUs (Intel Xeon).", "PBEsol+U search for the lowest filling of the orbitals (60 atoms, 4 k-points, spin-polarised, light settings): 8.4 min on 16 vCPUs (Intel Xeon).", "Together these used 7.1 vCPU-hours."]}}